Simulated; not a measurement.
{"formula": "TiVAl", "space_group": "C2/m", "property": "electric field gradients and quadrupole couplings", "method": {"name": "r²SCAN", "program": "dft", "known_error": "In our tests on 74 crystals, none a known magnet or with a U, 83 quadrupole couplings lay typically 10% from the measured ones, but small ones can be far off, and in four salts with nearly degenerate d orbitals Fe's Mössbauer splittings were mostly 1.6 to 3 times too large."}, "notes": ["The gradients are for atoms at rest. Vzz is the tensor's principal value of largest size. A coupling is the size of eQVzz/h, for the isotope's tabulated quadrupole moment Q (Stone, IAEA, INDC(NDS)-0833, 2021).", "The gradients are those of the magnetic state, whose order, uneven filling of the orbitals or slight distortion can give a site a gradient or an asymmetry that the structure's symmetry forbids. Where it makes a site's atoms differ, the largest is given. An NQR line leaves out the hyperfine field of that order, which would split it.", "The remaining notes are on the crystal's structure and ground state.", "r²SCAN's large moments on V made several metals' volumes over 5% too large in our tests."], "caution": "Some of these results are doubtful; see the notes after them.", "structure": {"cell": {"a": 9.221, "b": 4.489, "c": 5.538, "beta": 124.79}, "sites": [["Ti", "4i", 0.0153, 0, 0.2633], ["V", "4i", 0.3426, 0, 0.7669], ["Al", "4i", 0.3304, 0, 0.2538]], "relaxed_in": "r²SCAN", "starting_structure": "a calculated one from the Alexandria database"}, "values": {"sites": {"Ti": {"Vzz_1e21_V_per_m2": -2.53, "asymmetry": 0.05, "isotope": "49Ti", "quadrupole_coupling_size_MHz": 15.1, "highest_NQR_line_MHz": 3.24}, "V": {"Vzz_1e21_V_per_m2": -2.34, "asymmetry": 0.73, "isotope": "51V", "quadrupole_coupling_size_MHz": 2.94, "highest_NQR_line_MHz": 0.595}, "Al": {"Vzz_1e21_V_per_m2": 1.05, "asymmetry": 0.79, "Vzz_axis": "at 81° to its shortest bond (to V)", "isotope": "27Al", "quadrupole_coupling_size_MHz": 3.73, "highest_NQR_line_MHz": 1.02}}}, "ground_state": {"method": "r²SCAN", "program": "dft", "energy_above_hull_meV_per_atom": 44, "magnetic_order": "antiferromagnetic"}, "notes_on_the_results": {"notes": ["By Löwdin's projections, Al's p orbital along the axis of Vzz holds 0.82 electrons, and the two across it 0.93 each on average. These counts move charge from anions to cations, so they compare only between sites with like neighbours, and to about 0.03 electron. In our tests an imbalance of under 0.2 electron followed the gradient poorly.", "At Ti and V, a coarser mesh of k-points may change the gradient by up to a quarter, or by 0.04 × 10²¹ V/m² where it is small.", "The remaining notes are on the crystal's structure and ground state.", "The crystal's relaxation began in space group P-1 with 6 atoms in the primitive cell, and ended within 0.03 Å of the higher symmetry of space group C2/m.", "Only some starts reach its moments, and DFT often gives such a metal moments that the real one lacks, so this one's may not be real."]}, "run_times": {"this_property": ["r²SCAN single point with electric field gradients, 2 runs (12 atoms, spin-polarised): 62 s (528 k-points) and 93 s (1,008 k-points) on 16 vCPUs (Intel Xeon).", "r²SCAN single point (12 atoms, 528 k-points, spin-polarised): 52 s on 16 vCPUs (Intel Xeon).", "Together these used 55 vCPU-minutes."]}}